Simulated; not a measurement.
{"formula": "La3PdAg2", "space_group": "Cmmm", "property": "Bader charges", "method": {"name": "r²SCAN, with Bader's analysis of the density", "program": "our DFT code", "known_error": "In our tests on over 100 crystals, our DFT code's and VASP's mean charges of an element differed by 0.01 e in the median, and by about 0.3 e at most, in perchlorates, where our DFT code's match a calculation with all the electrons."}, "notes": ["A Bader charge is not an oxidation state: in a salt it's usually smaller, and in an alloy it also counts how the atoms share the space.", "Our own script averages the atoms' charges, and gives any maximum of the density on a bond between two like atoms of a non-metal or metalloid to those atoms.", "Electrons between the atoms, as in an electride, count as an atom's unless the density has a maximum there."], "structure": {"cell": {"a": 5.299, "b": 15.97, "c": 3.766}, "sites": [["La", "2a", 0, 0, 0], ["La", "4i", 0, 0.3469, 0], ["Pd", "2c", 0.5, 0, 0.5], ["Ag", "4j", 0, 0.1819, 0.5]], "relaxed_in": "r²SCAN", "starting_structure": "a calculated one from the Alexandria database"}, "values": {"mean_charges_e": {"La": 1.32, "Pd": -1.61, "Ag": -1.17}, "mean_basin_volumes_Å3": {"La": 24.0, "Pd": 29.1, "Ag": 29.1}}, "ground_state": {"method": "r²SCAN", "program": "our DFT code", "energy_above_hull_meV_per_atom": 28, "magnetic_order": "none"}, "run_times": {"this_property": ["Our DFT code, r²SCAN single point with Bader charges (6 atoms, 560 k-points): 22 s on 4 vCPUs (AMD EPYC)."]}}